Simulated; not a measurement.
{"formula": "K3NaS2", "space_group": "Ibam", "property": "orbital make-up of the electronic states", "method": {"name": "r²SCAN+rVV10, with Löwdin's projections of the states", "program": "our DFT code", "known_error": "In our tests on 61 crystals, our DFT code and VASP agreed within 0.05 eV on a centre and 1 point on a share nine times in ten, but another choice of orbitals often changes a share by 10 to 60% of itself, and typically moves a centre by 0.1 eV, or by 0.3 for an early metal's d and 0.7 for a metal's p."}, "notes": ["Our DFT code projects the states on free atoms' orbitals, made orthogonal by Löwdin's method, and our own script averages over energy, so counts and shares are approximate.", "A shell's centre is the mean energy of the middle 80% of its filled states, over all its element's atoms, and its marks are the means around their 10% and 90% points. Its count includes its share of the bonds, so a formally empty shell has one too.", "Energies are from the valence-band top, and states are counted down to −17 eV. A shell may have gaps between its marks, so its centre is a mean and needn't be a level. Weight in a distant band can pull a mark far out, and the centre too.", "The shares of the highest filled and the lowest empty state are means over any states that are degenerate with them. Those within 0.3 eV can differ, since a flatter band nearby can outweigh that state.", "The remaining notes are on the crystal's structure and ground state.", "The gap in r²SCAN+rVV10 is typically 20 to 30% too narrow, by our tests."], "caution": "Some of these results are doubtful; see the notes after them.", "structure": {"cell": {"a": 7.163, "b": 14.936, "c": 6.476}, "sites": [["K", "4a", 0, 0, 0.25], ["K", "8j", 0.2012, 0.317, 0], ["Na", "4b", 0.5, 0, 0.25], ["S", "8j", 0.2193, 0.6129, 0]], "relaxed_in": "r²SCAN+rVV10", "starting_structure": "a calculated one from the Alexandria database"}, "values": {"filled_shells": {"K 3p": {"electrons_per_atom": 6.0, "centre_eV": -13.23, "lower_mark_eV": -13.4, "upper_mark_eV": -13.0}, "S 3p": {"electrons_per_atom": 5.4, "centre_eV": -0.41, "lower_mark_eV": -1.0, "upper_mark_eV": -0.1}}, "shares_within_0.3_eV_of_the_valence_band_top_percent": {"S 3p": 96, "the rest": 4}, "shares_within_0.3_eV_of_the_conduction_band_bottom_percent": {"S 3p": 4, "the rest": 96}, "shares_of_the_highest_filled_state_percent": {"S 3p": 96, "the rest": 4}, "shares_of_the_lowest_empty_state_percent": {"the rest": 100}}, "ground_state": {"method": "r²SCAN+rVV10", "program": "our DFT code", "energy_above_hull_meV_per_atom": 42, "magnetic_order": "none"}, "notes_on_the_results": {"notes": ["The highest energy at which K 3p holds most of the states is −12.71 eV, and the next band begins 2.35 eV above that.", "The rest of the states lies in shells that aren't named, such as most elements' outer s, or in no orbital, as between the atoms. At the conduction-band bottom it is so large that the named shells are a poor description. Most metals' empty p shells aren't projected on, so their neighbours' counts and shares take in part of that weight.", "The remaining notes are on the crystal's structure and ground state.", "Learned potentials relaxed some other structures of this formula and put them higher, and DFT didn't calculate them, so one may still be lower."]}, "run_times": {"this_property": ["Our DFT code, r²SCAN+rVV10 single point with density of states (12 atoms, 5×5×5 k-mesh, 10×10×10 k-mesh for the density of states): 44 s on 16 vCPUs (Intel Xeon)."]}}